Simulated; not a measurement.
{"formula": "Sr3WO6", "space_group": "P2_1/c", "property": "point defect", "of": {"defect": "W vacancy"}, "method": {"name": "r²SCAN supercell at one k-point, searched from several starting structures in PBEsol, corrected for its size, and set against HSE06's band edges", "program": "VASP 6.6.1, with our DFT code for the band edges and the permittivity, and pydefect 0.10.1 for the correction"}, "notes": ["Charges from +4 to −6 were calculated, in a supercell of 80 atoms whose images lie 11.6 Å apart. There, at one mean-value k-point, away from Γ, VASP relaxed 35 defect structures with PBEsol, and then, with r²SCAN, the best at each charge that the defect held. A relaxation stops, often at its first step in the second functional, once it is predicted to gain under 4 meV more in the first or 8 meV in the second, and that gain is counted. One that runs out of steps may have up to 50 meV left. The size correction (after Kumagai and Oba) uses a static permittivity of 18 to 25 by axis.", "The band edges are HSE06's, by our DFT code, 4.5 eV apart. Aligned by the mean electrostatic potential, HSE06's valence-band top lies 0.74 eV below r²SCAN's, and its conduction-band bottom 0.38 eV above r²SCAN's, whose gap is 3.41 eV with the supercell's settings. These values leave out spin–orbit coupling, which narrows the ground state's gap by 0.05 eV. Unless it is said below, a deep level stays put while those edges move, so its depth changes by that edge's shift.", "Only the nearest neighbours are listed, so longer bonds may be left out.", "The remaining notes are on the crystal's structure and ground state.", "In a wide-gap oxide of Ti, V, Nb, Ta, Mo or W, the gap in r²SCAN is typically 0 to 15% below the measured edge of absorption, by our tests."], "caution": "Some of these results are doubtful; see the notes after them.", "values": {"stable_charges": null, "transition_levels": null}, "structure": {"cell": {"a": 5.821, "b": 6.07, "c": 10.18, "beta": 124.89}, "sites": [["Sr", "2a", 0, 0, 0], ["Sr", "4e", 0.2314, 0.0519, 0.7454], ["W", "2d", 0.5, 0, 0.5], ["O", "4e", 0.1858, 0.1731, 0.4552], ["O", "4e", 0.2697, 0.7371, 0.4355], ["O", "4e", 0.385, 0.0467, 0.2828]], "relaxed_in": "r²SCAN", "starting_structure": "a calculated one from the Materials Project"}, "ground_state": {"method": "r²SCAN", "program": "our DFT code", "energy_above_hull_meV_per_atom": 6, "magnetic_order": "none"}, "notes_on_the_results": {"notes": ["The defect's levels aren't settled, since at a charge of +3, +2, +1, 0, −2, −4 and −6 the whole cell rearranged. Started from the same rearrangement, the perfect supercell gains nothing that matters in PBEsol, so the rearrangement is the defect's own, and reaches too far for this cell.", "The study goes on without counting those runs of the defect, so none of the numbers below is settled. That leaves no calculated state at a charge of +3, +2, −2, −4 and −6, though one there may be stable. It may lie far lower, so any formation energy below may be far too high, and any charge beyond those that were calculated is a guess. As the Fermi level rises through the gap, the defect's charge goes from +1 to 0. (+1/0) lies 2.12 eV above the valence-band top and 2.41 eV below the conduction-band bottom.", "At a charge of 0, one O atom nearby moves 2.8 Å, into the empty site, and then has 2 O at 1.47 Å, and 5 atoms have between them formed 3 O–O bonds of 1.48 Å. At a charge of +1, with one unpaired electron and 80% of the atoms' spin on one O, one O atom nearby moves 2.8 Å, into the empty site, and then has 2 O at 1.46 Å, while one other O atom moves 1.4 Å, and 5 atoms have between them formed 3 O–O bonds of 1.45 to 1.51 Å.", "Formation energy, not settled: 7.05 eV with the Fermi level in mid-gap (4.93 eV at the valence-band top and 7.05 eV at the conduction-band bottom), under the conditions of growth that favour the defect most, with a chemical potential, counted from the element at 0 K, of −8.72 eV for W, in equilibrium with O₂ gas at 1000 K and 1 bar and solid SrO from the Materials Project. Under the conditions that favour it least, it costs 8.72 eV more.", "At a charge of +1 the defect can capture an electron from the conduction-band bottom, which frees 2.41 eV. Its luminescence isn't settled, since its levels aren't, so these numbers are only for information. The atoms then move, by 4.3 amu^½ Å in mass-weighted distance, and give 1.19 eV to phonons, so the emission peaks at 1.22 eV. Of that relaxation, 0.40 eV is the correction for the cell's size, mostly for the ions' polarisation beyond it. The motion and its forces are only those within the cell. By the forces that set off that motion, the phonons' mean energy is 43 meV, and so the Huang–Rhys factor is 28. That makes the band 0.53 eV wide at half its height in the cold, and 0.65 eV at 300 K. The two states' parabolas cross 0.31 eV up, which is the classical barrier to capture without light. Any error in HSE06's gap passes into these energies.", "At a charge of +4, +3, +2, +1, 0, −2, −4 and −6 at least one starting structure didn't settle, or rearranged the whole cell, and is left out. At a charge of −4 or above, the vacancy's holes can bond the anions around it in many ways. So further starting structures brought those anions together, or moved one towards the empty site. The most promising new structures, if any, were also relaxed in r²SCAN, and count where it finds them clearly lower. A still lower one isn't ruled out.", "These further numbers aren't settled. States at a charge of +3, +2, +1, 0, −2, −4 and −6 aren't counted, since the whole cell rearranged. If they are counted, then by r²SCAN's own states, at +3, +2, +1, 0, −2, −4 and −6, (+3/+1) lies 1.28 eV above the valence-band top, (+1/−2) lies 1.91 eV above the valence-band top, (−2/−4) lies 1.84 eV below the conduction-band bottom, (−4/−6) lies 1.78 eV below the conduction-band bottom, the uncounted state at a charge of +2 misses being stable by 0.13 eV and the uncounted state at a charge of 0 misses being stable by 0.07 eV. The formation energy in mid-gap is then 5.61 eV, under the conditions of growth that favour the defect most.", "The remaining notes are on the crystal's structure and ground state.", "The crystal lies 6 meV per atom above another structure of this formula, one from the Materials Project in space group P1."], "on_the_method": {"known_error": "This sort of defect wasn't checked systematically, but donors' levels deeper than 0.1 eV were 0.4 eV from measured ones on average, and anion vacancies' 0.6 eV; formation energies were 0.5 eV off for Schottky and Frenkel pairs, nearly all in halides, and a like calculation of neutral oxygen vacancies was 0.8 eV off."}}, "run_times": {"this_property": ["Our DFT code, r²SCAN single point (20 atoms, 36 k-points): 14 s on 4 vCPUs (AMD EPYC).", "Our DFT code, HSE06 single point with band energies (20 atoms, 24 k-points, bands at 5 k-points): 94 s on 16 vCPUs (AMD EPYC).", "Our DFT code, r²SCAN single point with band energies (20 atoms, 64 k-points, bands at 4 k-points): 21 s on 4 vCPUs (AMD EPYC).", "Our DFT code, r²SCAN DFPT Γ-point phonons, permittivity and Born charges with their ground state (20 atoms, 36 k-points, further k-points of its own for the field's response): 51 s on 16 vCPUs (AMD EPYC).", "pydefect, finite-size charge corrections, 37 runs: 2 to 3 s each on 4 vCPUs, summing to 77 s.", "Its runs, timed or not, include those on the perfect crystal, and any on an element, but not those behind its hull of competing phases."]}}